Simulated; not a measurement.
{"formula": "Ni2PdPtGe2", "space_group": "P4mm", "property": "band gap", "method": {"name": "HSE06, without phonons or spin–orbit coupling", "program": "dft", "known_error": "In our tests HSE06 closed several narrow gaps, of up to 0.3 eV, and an optical one of 0.75 eV. A zero can also be false where the real crystal has a lower symmetry."}, "structure": {"cell": {"a": 3.625, "c": 6.176}, "sites": [["Ni", "2c", 0.5, 0, 0], ["Pd", "1a", 0, 0, 0.3591], ["Pt", "1b", 0.5, 0.5, 0.6428], ["Ge", "1a", 0, 0, 0.7533], ["Ge", "1b", 0.5, 0.5, 0.2452]], "relaxed_in": "r²SCAN", "starting_structure": "a calculated one from the Open Quantum Materials Database"}, "values": {"band_gap_eV": 0.0, "band_gap_with_spin_orbit_eV": null}, "ground_state": {"method": "r²SCAN", "program": "dft", "energy_above_hull_meV_per_atom": 0, "band_gap_eV": 0.0, "band_gap_with_spin_orbit_eV": 0.0, "magnetic_order": "none"}, "notes_on_the_results": {"notes": ["HSE06 with spin–orbit coupling wasn't run, since so plain a metal would have no gap with it either."]}, "run_times": {"this_property": ["HSE06 single point with band energies (6 atoms, 216 k-points, bands at 5 k-points): 81 s on 16 vCPUs (AMD EPYC)."]}}